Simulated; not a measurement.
{"formula": "Sr2InTaO6", "space_group": "C2/m", "property": "surface energy and band edges", "of": {"face": "(1 1 -1)", "terminations": ["Sr1.5O1.5 (out of Sr2O2), with O at 1.71 Å beneath it as cut", "Sr0.5O0.5 (out of Sr2O2), with O at 1.67 Å beneath it as cut"]}, "method": {"name": "r²SCAN on a slab, with HSE06 for the band edges that are marked so", "program": "dft", "known_error": "In our tests on ten faces, ionisation energies were on average 0.4 eV off in HSE06 and 0.8 in r²SCAN, and up to 1.1 and 1.7 too low (MgO), and seven faces' affinities 0.3 and 0.4 eV off on average, and up to 0.9 and 1.2; the surface energy is untested."}, "notes": ["The band edges are the crystal's own, and leave out the face's states in the gap, which either side may hold.", "The cut shares one plane's atoms unevenly between the two sides, and a face that ends in a whole plane can have very different values.", "The cut breaks 28.8 Sr–O (2.50 to 3.16 Å), 4.5 In–O (2.15 Å) and 1.5 Ta–O (1.98 Å) bonds per nm², for the two new faces together.", "The slab's two sides differ, so its energy and stress are their means, and any pair of numbers is in the order of the terminations.", "The slab is bare and stoichiometric. A learned potential (PET-OMat) chose its cut and starting positions, from which r²SCAN relaxed it, with its middle held. A reconstruction may have been missed.", "The values leave out spin–orbit coupling.", "The remaining notes are on the crystal's structure and ground state.", "In a wide-gap oxide of Ti, V, Nb, Ta, Mo or W, the gap in r²SCAN is typically 0 to 15% below the measured edge of absorption, by our tests."], "caution": "Some of these results are doubtful; see the notes after them.", "structure": {"cell": {"a": 9.923, "b": 5.746, "c": 5.785, "beta": 125.39}, "sites": [["Sr", "4i", 0.2495, 0, 0.7412], ["In", "2a", 0, 0, 0], ["Ta", "2d", 0, 0.5, 0.5], ["O", "4i", 0.261, 0, 0.1848], ["O", "8j", 0.0415, 0.2585, 0.3029]], "relaxed_in": "r²SCAN", "starting_structure": "a calculated one from the Materials Project", "slab": {"atoms": 100, "thickness_A": 20.4, "surface_cell": {"a": 5.73, "b": 11.5, "gamma": 90.5}}}, "values": {"mean_surface_energy_J_per_m2": 1.29, "ionisation_energy_eV": [4.64, 5.35], "electron_affinity_eV": [-0.04, 0.66], "ionisation_energy_hse06_eV": [5.35, 6.04], "electron_affinity_hse06_eV": [-0.4, 0.29], "filled_surface_states_above_valence_top_eV": 0.34, "empty_surface_states_below_conduction_bottom_eV": 1.03, "mean_tensile_surface_stress_averaged_over_directions_N_per_m": 1.1, "outer_atoms_move_out_from_slab_middle_A": [{"O": -0.03, "Sr": {"least": -0.37, "greatest": -0.19}}, {"O": 0.07, "Sr": -0.3}]}, "ground_state": {"method": "r²SCAN", "program": "dft", "energy_above_hull_meV_per_atom": 0, "magnetic_order": "none"}, "notes_on_the_results": {"notes": ["Those differ slightly, which adds to the error of any difference between the runs, and can by itself fail a check.", "The lowest of the face's empty states lies only 0.99 eV under the lower of the two vacuum levels. If it's on that side, it may reach well outside the face.", "Another cut of this face gives 1.24 J/m², as the mean of its two sides."]}, "run_times": {"this_property": ["The learned potential PET-OMat, first guess at the structure, which DFT may not use (10 atoms): 9 s on 4 vCPUs (Intel Xeon).", "The learned potential PET-OMat, screening and relaxations of candidate slabs, 3 runs (at most 128 atoms): from 83 s (1 face) to 16 min (12 faces) on 16 vCPUs (AMD EPYC), summing to 22 min.", "r²SCAN relaxation in a fixed cell, 11 runs (cell with vacuum): from 19 s (30 atoms, 9 k-points, 4 steps) to 11 min (100 atoms, 28 k-points, 7 steps) on 16 vCPUs (AMD EPYC), summing to 20 min.", "r²SCAN single point, 20 runs: from 9 s (20 atoms, 72 k-points) to 11 min (100 atoms, 60 k-points, cell with vacuum) on 16 vCPUs, summing to 37 min.", "r²SCAN single point, 4 runs: from 10 s (10 atoms, 96 k-points) to 41 s (30 atoms, 9 k-points, cell with vacuum) on 4 vCPUs (AMD EPYC), summing to 78 s.", "r²SCAN single point with band energies, 4 runs (cell with vacuum): from 65 s (60 atoms, 12 k-points, bands at 29 k-points) to 3.3 min (100 atoms, 8 k-points, bands at 22 k-points) on 16 vCPUs (AMD EPYC), summing to 7.8 min.", "r²SCAN single point with band energies, 2 runs (10 atoms, bands at 1 k-point): 7 s (48 k-points) and 7 s (60 k-points) on 4 vCPUs (AMD EPYC).", "HSE06 single point with band energies (10 atoms, 48 k-points, bands at 4 k-points): 13 s on 16 vCPUs (AMD EPYC).", "HSE06 single point, 4 runs (cell with vacuum): from 5.1 min (30 atoms, 9 k-points) to 1.9 h (60 atoms, 6 k-points) on 16 vCPUs (AMD EPYC), summing to 2.5 h.", "HSE06 single point (60 atoms, 12 k-points, cell with vacuum): 3.8 min on 16 vCPUs (AMD EPYC).", "Together these used 64 vCPU-hours.", "These runs were for 5 cuts of its faces together."]}}